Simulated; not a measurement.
{"formula": "SrLaRhO4", "space_group": "I4mm", "property": "band gap", "method": {"name": "HSE06, without phonons or spin–orbit coupling, but for the values that name the coupling", "program": "dft", "known_error": "In our tests on 13 compounds of Ru, Rh or Os without moments, to which it gave under 2.3 eV, HSE06's gap was always wider than the measured one, by 0.35 eV on average."}, "notes": ["The change that spin–orbit coupling makes to the gap is from HSE06 made self-consistent with it.", "Coordinates of k are in the reciprocal axes of the conventional cell."], "caution": "The crystal's structure or ground state is in some doubt; see the notes after the results.", "values": {"band_gap_eV": 1.51, "gap_type": "indirect", "valence_top_at": "zone-boundary point k = (0.5, 0.5, 0.5)", "conduction_bottom_at": "Γ", "least_direct_gap_eV": 2.6, "least_direct_gap_at": "zone-boundary point k = (0, 0, 1)", "band_gap_with_spin_orbit_eV": 1.51, "least_direct_gap_with_spin_orbit_eV": 2.56}, "structure": {"cell": {"a": 3.961, "c": 12.389}, "sites": [["Sr", "2a", 0, 0, 0], ["La", "2a", 0, 0, 0.2807], ["Rh", "2a", 0, 0, 0.6345], ["O", "2a", 0, 0, 0.4679], ["O", "2a", 0, 0, 0.8048], ["O", "4b", 0, 0.5, 0.152]], "relaxed_in": "r²SCAN", "starting_structure": "a calculated one from the Alexandria database"}, "ground_state": {"method": "r²SCAN", "program": "dft", "energy_above_hull_meV_per_atom": 30, "band_gap_eV": 0.0, "magnetic_order": "none"}, "notes_on_the_results": {"notes": ["The structure was relaxed as a metal's, since r²SCAN leaves it no gap.", "The remaining notes are on the crystal's structure and ground state.", "The ground state's bands, in r²SCAN, touch or overlap only slightly, and that functional can close a real gap."]}, "run_times": {"this_property": ["HSE06 single point with band energies (7 atoms, 147 k-points, bands at 3 k-points): 14 s on 16 vCPUs (AMD EPYC).", "r²SCAN+SOC single point with band energies (7 atoms, 288 k-points, with a search for the band edges over many further k-points): 9 s on 16 vCPUs (AMD EPYC).", "HSE06+SOC single point with band energies (7 atoms, 147 k-points, bands at 2 k-points): 82 s on 16 vCPUs (AMD EPYC).", "Together these used 28 vCPU-minutes."]}}